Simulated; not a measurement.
{"formula": "CoCu7", "space_group": "Fm-3m", "property": "plasma frequency and Fermi velocity", "method": {"name": "r²SCAN", "program": "The DFT code and BoltzTraP2 26.3.1", "known_error": "In our tests on 28 metals, its plasma frequencies missed the measured ones by 13% in the median and were mostly too high, most of all in the magnets Fe and FeSn, at 1.7 and 2.6 times the measured."}, "notes": ["BoltzTraP2 interpolated the bands from 1810 irreducible k-points. The sums over the Fermi surface are at 300 K, without spin–orbit coupling, averaged over magnetic domains. The plasma frequency is Drude's, unscreened. All electrons are taken to have one mean free path λ, which isn't calculated. Correlations that make electrons heavier are left out.", "These are the figures of the magnetic order that is given, and can change much with that order.", "The remaining notes are on the crystal's structure and ground state.", "r²SCAN puts the magnetic metals Cr, Fe and Co too low in energy beside many of their compounds, so one that has been made can seem unstable, most of all where that element is among its competing phases.", "r²SCAN can give a metal moments that are too large, or that the real one lacks, and can choose the wrong order."], "values": {"plasma_frequency_eV": 5.13, "rms_fermi_velocity_1e5_m_per_s": 5.91, "resistivity_times_mean_free_path_1e-16_ohm_m2": 11.8}, "structure": {"cell": {"a": 7.167}, "sites": [["Co", "4a", 0, 0, 0], ["Cu", "4b", 0.5, 0.5, 0.5], ["Cu", "24d", 0, 0.25, 0.25]], "relaxed_in": "r²SCAN", "starting_structure": "a calculated one from the Alexandria database"}, "ground_state": {"method": "r²SCAN", "program": "dft", "energy_above_hull_meV_per_atom": 66, "magnetic_order": "antiferromagnetic"}, "notes_on_the_results": {"notes": ["On their own k-mesh, these sums have 0.33 states per eV and atom at the Fermi level."]}, "run_times": {"this_property": ["r²SCAN single point with band energies, 23 runs (16 atoms, 512 k-points, spin-polarised): from 35 s (bands at 234 k-points) to 77 s (bands at 226 k-points) on 16 vCPUs, summing to 20 min.", "BoltzTraP2, band interpolation and Boltzmann transport, 5 runs (16 atoms, 16 bands): from 8 s (50 irreducible k-points) to 32 s (1,810 irreducible k-points) on 4 vCPUs, summing to 82 s.", "Together these used 5.4 vCPU-hours."]}}